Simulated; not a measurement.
{"formula": "C8H8Br2", "space_group": "P2_1/c", "property": "refractive index and optical absorption", "method": {"name": "r²SCAN+rVV10 by independent particles, moved to HSE06's gap, without excitons, local fields, phonons or spin–orbit coupling", "program": "dft", "known_error": "In our tests on three crystals of molecules or rare-gas atoms the refractive index was 6 to 9% too high, partly because their relaxed cells are denser than the measured ones."}, "notes": ["Local fields, which are strong in a molecule or a molecular ion, would lower the index most along its bonds, and can halve the birefringence.", "The onsets rest on HSE06's gap, which is too narrow in such crystals, and leave out excitons, which lower a real edge and so take back much of that error, or reverse it. In our two tests, that gap lay 0.3 and 0.4 eV above the measured edge of absorption.", "Coordinates of k are in the reciprocal axes of the conventional cell.", "The remaining notes are on the crystal's structure and ground state.", "In a crystal of molecules, the gap in r²SCAN+rVV10 was typically 35 to 45% narrower than by G₀W₀ in our tests."], "values": {"refractive_index_at_long_wavelengths": 1.87, "electronic_permittivity": 3.5, "refractive_index_at_589_nm": 1.93, "refractive_index_at_589_nm_by_polarisation": {"along b": 1.8, "at 33° from c": 1.82, "at 22° from a": 2.16}, "birefringence_at_long_wavelengths": 0.302, "birefringence_at_589_nm": 0.365, "abbe_number": 18, "onset_of_direct_absorption_at_1_per_μm_eV": 4.07, "onset_above_band_gap_eV": 0.14, "onset_of_direct_absorption_at_10_per_μm_eV": 4.13, "direct_absorption_at_589_nm_per_μm": 0, "efficiency_of_an_ideal_solar_cell_0.5_μm_thick_by_direct_absorption_percent": 0.0}, "structure": {"cell": {"a": 8.66, "b": 4.5, "c": 10.455, "beta": 100.62}, "sites": [["C", "4e", 0.0191, 0.1992, 0.1033], ["C", "4e", 0.1304, 0.6521, 0.4708], ["C", "4e", 0.1481, 0.0491, 0.0743], ["C", "4e", 0.2675, 0.6821, 0.9418], ["H", "4e", 0.0345, 0.1425, 0.683], ["H", "4e", 0.2357, 0.4802, 0.8862], ["H", "4e", 0.264, 0.0884, 0.1316], ["H", "4e", 0.3565, 0.6381, 0.0276], ["Br", "4e", 0.3836, 0.5784, 0.3285]], "relaxed_in": "r²SCAN+rVV10", "starting_structure": "a measured one from the Crystallography Open Database"}, "ground_state": {"method": "r²SCAN+rVV10", "program": "dft", "energy_above_hull_meV_per_atom": 106, "magnetic_order": "none"}, "notes_on_the_results": {"notes": ["Every transition is moved up by 0.72 eV, which makes the least direct gap 4.07 eV, as in HSE06. The band gap in HSE06 is 3.93 eV, and without phonons nothing is absorbed between the two.", "The transition across r²SCAN+rVV10's least direct gap, at the zone-boundary point k = (0.5, 0, 0), is allowed: its Kane energy 2|p|²/m is 1.82 eV, as a mean over polarisations.", "Some polarisation reaches 1 per μm at 4.07 eV, and at 4.58 eV all of them do, a spread of 0.51 eV. The first polarisation lies at 33° from a and the last at 39° from c, 86° apart.", "Up to 11 eV, the mean ε₂, smoothed by 0.1 eV, has 5 peaks, of which the lowest in energy and the most prominent are 6.1 at 4.8 eV, 3.4 at 5.9 eV, 2.8 at 9.0 eV and 3.2 at 9.8 eV.", "The remaining notes are on the crystal's structure and ground state.", "Its volume ends 7% smaller than in the measured structure from which it began. The calculation leaves out thermal and zero-point expansion."]}, "run_times": {"this_property": ["HSE06 single point with band energies (36 atoms, 18 k-points, bands at 8 k-points): 37 s on 16 vCPUs (Intel Xeon).", "r²SCAN+rVV10 single point with independent-particle optics (36 atoms, 48 k-points, 24-point k-mesh for the optics, 147 bands, k·p interpolation between the k-points): 30 s on 16 vCPUs (Intel Xeon).", "r²SCAN+rVV10 single point with independent-particle optics (36 atoms, 48 k-points, 1 k-point for the optics, 53 empty bands): 22 s on 16 vCPUs (Intel Xeon).", "Together these used 24 vCPU-minutes."]}}